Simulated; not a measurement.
{"formula": "Zr3Mn2In3", "space_group": "P-62m", "property": "magnetic moments under pressure", "method": {"name": "r²SCAN, from cells of slightly less and more volume with the shape and atoms relaxed, at 0 K", "program": "dft", "known_error": "In our tests of r²SCAN on three strongly magnetic metals, the net moment's fall with pressure was within 12% of the measured one in two of them, but three times too small in YFe₂, and in 29 crystals whose d ln m/d ln V was 1 or more, another meta-GGA found no magnetic order in half, and typically differed by a factor of two in the rest."}, "notes": ["The remaining notes are on the crystal's structure and ground state.", "r²SCAN can give a metal moments that are too large, or that the real one lacks, and can choose the wrong order."], "values": {"log_moment_slope_with_log_volume": 1.06, "hydrostatic_bulk_modulus_GPa": 91.4}, "structure": {"cell": {"a": 7.404, "c": 3.429}, "sites": [["Zr", "3f", 0.417, 0, 0], ["Mn", "2d", "1/3", "2/3", 0.5], ["In", "3g", 0.7621, 0, 0.5]], "relaxed_in": "r²SCAN", "starting_structure": "a calculated one from the Alexandria database"}, "ground_state": {"method": "r²SCAN", "program": "dft", "energy_above_hull_meV_per_atom": 48, "magnetic_order": "ferromagnetic"}, "notes_on_the_results": {"notes": ["With 2% less and more volume (steps of 0.02 in ln V), and the shape and atoms relaxed, in the same magnetic order, the pressure changes by +1.91 and −1.75 GPa, which is a bulk modulus of 91.4 GPa. Each 1% of volume changes a by 0.31% and c by 0.39%.", "The integral of the spin density's size, which is 1.18 μB per atom, changes by −2.16% when squeezed and by +2.09% when stretched, so d ln m/d ln V is 1.06. The net moment changes by −0.038 and +0.038 μB per formula unit."]}, "run_times": {"this_property": ["r²SCAN relaxation in a fixed cell, 7 runs (8 atoms, 686 k-points, spin-polarised): from 25 s to 38 s (both of those: 2 steps) on 16 vCPUs (Intel Xeon), summing to 3.9 min."]}}